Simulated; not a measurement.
{"formula": "Ba2MgAg4Al3", "space_group": "P-4m2", "property": "electric field gradients and quadrupole couplings", "method": {"name": "r²SCAN", "program": "dft", "known_error": "In our tests on 74 crystals, 83 quadrupole couplings of various elements lay typically 10% from the measured ones, and within 25% four times in five, though small ones can be far off."}, "notes": ["The gradients are for atoms at rest. Vzz is the tensor's principal value of largest size. A coupling is the size of eQVzz/h, for the isotope's tabulated quadrupole moment Q (Stone, IAEA, INDC(NDS)-0833, 2021). A site's number counts its element's sites in the structure's order."], "caution": "Some of these results are doubtful; see the notes after them.", "structure": {"cell": {"a": 4.787, "c": 10.607}, "sites": [["Ba", "2g", 0, 0.5, 0.2554], ["Mg", "1a", 0, 0, 0], ["Ag", "1c", 0.5, 0.5, 0.5], ["Ag", "1d", 0, 0, 0.5], ["Ag", "2g", 0, 0.5, 0.8684], ["Al", "1b", 0.5, 0.5, 0], ["Al", "2g", 0, 0.5, 0.6146]], "relaxed_in": "r²SCAN", "starting_structure": "a calculated one from the Alexandria database"}, "values": {"sites": {"Ba": {"Vzz_1e21_V_per_m2": -2.96, "asymmetry": 0.13, "isotope": "137Ba", "quadrupole_coupling_size_MHz": 16.9, "highest_NQR_line_MHz": 8.48}, "Mg": {"Vzz_1e21_V_per_m2": 1.67, "asymmetry": 0.0, "isotope": "25Mg", "quadrupole_coupling_size_MHz": 8.03, "highest_NQR_line_MHz": 2.41}, "Ag1": {"Vzz_1e21_V_per_m2": 8.96, "asymmetry": 0.0}, "Ag2": {"Vzz_1e21_V_per_m2": 6.81, "asymmetry": 0.0}, "Ag3": {"Vzz_1e21_V_per_m2": 8.02, "asymmetry": 0.38}, "Al1": {"Vzz_1e21_V_per_m2": 0.32, "asymmetry": 0.0, "Vzz_axis": "along c", "isotope": "27Al", "quadrupole_coupling_size_MHz": 1.14, "highest_NQR_line_MHz": 0.342}, "Al2": {"Vzz_1e21_V_per_m2": -0.22, "asymmetry": 0.84, "Vzz_axis": "along c (towards a neighbouring Ag)", "isotope": "27Al", "quadrupole_coupling_size_MHz": 0.763, "highest_NQR_line_MHz": 0.207}}}, "ground_state": {"method": "r²SCAN", "program": "dft", "energy_above_hull_meV_per_atom": 73, "magnetic_order": "none"}, "notes_on_the_results": {"notes": ["At Al2, a coarser mesh of k-points changes the gradient by 14%.", "By Löwdin's projections, Al1's p orbital along the axis of Vzz holds 0.80 electrons, and the two across it 0.95 each on average; Al2's p orbital along the axis of Vzz holds 0.84 electrons, and the two across it 0.80 each on average. These counts move charge from anions to cations, so they compare only between sites with like neighbours, and to about 0.03 electron. In our tests an imbalance of under 0.2 electron followed the gradient poorly.", "At Ba, Mg, Ag1, Ag2 and Ag3, a coarser mesh of k-points may change the gradient by up to a quarter, or by 0.04 × 10²¹ V/m² where it is small.", "Where the asymmetry is near 1, Vzz's sign and axis say little."]}, "run_times": {"this_property": ["r²SCAN single point with electric field gradients, 2 runs (10 atoms): 12 s (768 k-points) and 23 s (1,620 k-points) on 16 vCPUs (AMD EPYC).", "r²SCAN single point (10 atoms, 384 k-points): 36 s on 4 vCPUs (AMD EPYC).", "Together these used 12 vCPU-minutes."]}}